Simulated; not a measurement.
{"subject": "Segregation of Si in place of Al to the Σ3 (112)[1-10] symmetric tilt boundary of Al3Sc (L12)", "series": ["Guests in place of Al at the Σ3 (112)[1-10] symmetric tilt boundary of Al3Sc (L12), in which the guest changes", "Si in place of Al at the grain boundaries of Al3Sc (L12), in which the boundary changes"], "method": "Plane-wave PAW r²SCAN, at a cutoff of 330 eV, with no spin–orbit coupling, zero-point energy or entropy. The periodic cell has 240 sites and one guest for every 1.64 nm² of the boundary, 13.6 Å from its images. Its size is fixed, and its second boundary, whose atoms are held, is 12.8 Å away. The learned potential PET-MAD proposed forms at the boundary from 87 starts. r²SCAN relaxed 7 of those forms, mostly the likeliest to be lowest. The perfect crystal, in a cell of 108 sites, was searched likewise. Throughout, the perfect crystal included, the guest replaces one Al atom. It may prefer another sort of site, which isn't compared here. A guest beside a vacancy wasn't tried, and a large one may lie lower there. Relaxations ran to 0.015 eV/Å, looser than the program's default, on 2 k-points with a Gaussian smearing of 0.25 eV. Each energy is a single point on 15 k-points, at a smearing of 0.15 eV, with a search for lower electronic states, extrapolated to no smearing. In those the program solves a few k-points and interpolates to the rest, which isn't its default, and the search's trials take a coarser mesh. The other cells' meshes are about as dense. The other methods are such single points on r²SCAN's lowest structures, scaled to their own volume of Al3Sc: PBEsol (300 eV, lengths × 0.9961) and RPBE (300 eV, lengths × 1.0128). Neighbours are an element's atoms up to 1.25 times as far as its nearest. A segregation energy is a form's energy less that of the guest's lowest form in the perfect crystal, so a negative one means that the boundary binds it. Whether the guest would dissolve or precipitate isn't tested.", "known_errors": "In our tests on 6 cases in conducting compounds, twice the area moved the lowest segregation energy by 0.03 eV on average (3% of the mean size, and at most 0.05 eV), and the change in the work of separation by 0.02 eV on average (2% of the mean size, and at most 0.03 eV). Harder searches on other potentials found a form over 0.05 eV lower, in the bulk or at the boundary, in 1 of 20 random cases, and on the faces in 1 of 20. The wider cells were of NiAl, RuAl and TiN, the searches were in those, ZrN and TaN, and neither had a silicide or an antisite.", "lab_check": "Too few measurements could be compared to pass or fail our segregation energies in conducting compounds. Against the only one, a loosely measured free energy in NiAl, r²SCAN bound the guest too strongly, by 438% of the measured size.", "clean_boundary": {"method": "r²SCAN", "crystal": "L12", "sigma": 3, "disorientation_deg": 60.0, "energy_J_m2": 0.94, "excess_volume_A": 0.29, "roomiest_hole_radius_A": 2.17, "roomiest_hole_radius_in_the_bulk_A": 2.04, "repeat_in_coincidence_cells": 2, "found_by": "A search of 9,263 trials on interatomic potentials, ranked by the learned PET-MAD, varied the grains' slide, the boundary's number of atoms and its repeat, at the crystal's composition. r²SCAN relaxed the lowest candidates, and this is the lowest of those that ended soundly, or the simplest that ties with it. Another form lies within 3% of its energy."}, "in_the_perfect_crystal": [{"form": "in place of Al", "r²SCAN": {"site_without_the_guest": {"neighbours": "4 Sc at a mean 2.89 Å and 8 Al at a mean 2.89 Å", "Voronoi_volume_A3": 17.1}, "guest_to_neighbours_A": {"Sc": [2.83, 2.83, 2.83, 2.83], "Al": [2.9, 2.9, 2.9, 2.9, 2.91, 2.91, 2.91, 2.91]}, "guest_Voronoi_volume_A3": 16.8, "largest_move_of_the_host_A": 0.06, "guest_Bader_charge_e": -1.61}}], "at_the_boundary": [{"form": "in place of Al, 0.4 Å from the plane", "such_places_per_nm2": 2.44, "r²SCAN": {"site_without_the_guest": {"neighbours": "6 Al at a mean 2.80 Å and 4 Sc at a mean 2.84 Å", "Voronoi_volume_A3": 17.3}, "guest_to_neighbours_A": {"Sc": [2.69, 2.72, 2.8, 2.86], "Al": [2.7, 2.71, 2.72, 2.76, 2.93, 3.0]}, "guest_Voronoi_volume_A3": 16.8, "largest_move_of_the_host_A": 0.08, "guest_Bader_charge_e": -2.03, "segregation_energy_eV": -0.65}}, {"form": "in place of Al, 0.3 Å from the plane", "such_places_per_nm2": 2.44, "r²SCAN": {"site_without_the_guest": {"neighbours": "7 Al at a mean 2.82 Å and 3 Sc at a mean 2.80 Å", "Voronoi_volume_A3": 17.1}, "guest_to_neighbours_A": {"Al": [2.64, 2.72, 2.74, 2.83, 2.84, 2.92, 2.98], "Sc": [2.71, 2.72, 2.8]}, "guest_Voronoi_volume_A3": 16.7, "largest_move_of_the_host_A": 0.08, "guest_Bader_charge_e": -1.9, "segregation_energy_eV": -0.52}}, {"form": "in place of Al, 0.9 Å from the plane", "such_places_per_nm2": 2.44, "r²SCAN": {"site_without_the_guest": {"neighbours": "7 Al at a mean 2.87 Å and 4 Sc at a mean 2.96 Å", "Voronoi_volume_A3": 17.9}, "guest_to_neighbours_A": {"Al": [2.69, 2.71, 2.75, 2.8, 2.87, 3.14, 3.25], "Sc": [2.81, 2.81, 2.93, 3.03]}, "guest_Voronoi_volume_A3": 17.5, "largest_move_of_the_host_A": 0.09, "guest_Bader_charge_e": -1.8, "segregation_energy_eV": -0.3}}, {"form": "in place of Al, 1.9 Å from the plane (the tightest site)", "such_places_per_nm2": 1.22, "r²SCAN": {"site_without_the_guest": {"neighbours": "8 Al at a mean 2.81 Å and 3 Sc at a mean 2.88 Å", "Voronoi_volume_A3": 16.6}, "guest_to_neighbours_A": {"Al": [2.63, 2.63, 2.79, 2.79, 2.83, 2.84, 2.99, 2.99], "Sc": [2.8, 2.83, 2.83]}, "guest_Voronoi_volume_A3": 16.3, "largest_move_of_the_host_A": 0.07, "guest_Bader_charge_e": -1.89, "segregation_energy_eV": -0.24}}, {"form": "in place of Al, 1.8 Å from the plane", "such_places_per_nm2": 2.44, "r²SCAN": {"site_without_the_guest": {"neighbours": "7 Al at a mean 2.84 Å and 4 Sc at a mean 2.99 Å", "Voronoi_volume_A3": 17.8}, "guest_to_neighbours_A": {"Al": [2.67, 2.7, 2.71, 2.75, 2.89, 3.08, 3.15], "Sc": [2.87, 2.88, 2.92, 3.08]}, "guest_Voronoi_volume_A3": 17.4, "largest_move_of_the_host_A": 0.07, "guest_Bader_charge_e": -1.85, "segregation_energy_eV": -0.23}}, {"form": "in place of Al, 3.4 Å from the plane", "such_places_per_nm2": 2.44, "r²SCAN": {"site_without_the_guest": {"neighbours": "4 Sc at a mean 2.86 Å and 8 Al at a mean 2.90 Å", "Voronoi_volume_A3": 17.0}, "guest_to_neighbours_A": {"Sc": [2.72, 2.77, 2.82, 2.83], "Al": [2.87, 2.88, 2.88, 2.88, 2.9, 2.91, 2.99, 3.01]}, "guest_Voronoi_volume_A3": 16.7, "largest_move_of_the_host_A": 0.09, "guest_Bader_charge_e": -1.56, "segregation_energy_eV": -0.22}}, {"form": "in place of Al, 2.3 Å from the plane (the roomiest site)", "such_places_per_nm2": 2.44, "r²SCAN": {"site_without_the_guest": {"neighbours": "7 Al at a mean 2.92 Å and 4 Sc at a mean 3.08 Å", "Voronoi_volume_A3": 18.9}, "guest_to_neighbours_A": {"Al": [2.73, 2.82, 2.83, 2.9, 2.9, 2.95, 3.08], "Sc": [2.77, 2.81, 2.93]}, "guest_Voronoi_volume_A3": 18.4, "largest_move_of_the_host_A": 0.11, "guest_Bader_charge_e": -1.53, "segregation_energy_eV": -0.15}}], "lowest_form": {"segregation_energy_eV": {"r²SCAN": -0.65, "PBEsol": -0.58, "RPBE": -0.58}, "agreement": "The methods agree on the sign. In r²SCAN, PBEsol and RPBE the boundary binds the guest. They span 0.07 eV, or 11% of the largest."}, "cohesion": {"method": "The cell is parted at the weakest cut that was found for the clean boundary (others may be as weak) by 13 Å of vacuum, with a dipole correction, and relaxed. The change in the work of separation is the guest's energy on the faces less that in its lowest form at the boundary (Rice and Wang's measure), so a positive one strengthens it and a negative one embrittles it. This is ideal brittle parting, with no plasticity, and it matters only as far as the guest gathers there. r²SCAN relaxed 7 of the potential's forms on the faces.", "lab_check": "Too few measurements could be compared to pass or fail our changes to cohesion in conducting compounds. r²SCAN had the right sign for 0 of 2 guests that mechanical tests find to strengthen NiAl's boundaries, or for 2 of 2 with the guest left where the cut finds it. No other compound was checked.", "doubts": ["Some of these results are doubtful; see the notes after them."], "with_the_guest_in_its_lowest_form_on_or_just_under_either_face": {"form": "in place of Al, 0.6 Å beneath the outermost plane of a face that ends in Al and Sc, though open to the vacuum", "r²SCAN": {"site_without_the_guest": {"neighbours": "4 Al at a mean 2.78 Å and 3 Sc at a mean 2.90 Å"}, "guest_to_neighbours_A": {"Al": [2.56, 2.67, 2.72, 2.76], "Sc": [2.77, 2.81, 2.84]}, "largest_move_of_the_host_A": 0.12, "guest_Bader_charge_e": -2.06, "change_in_work_function_eV": -0.03, "segregation_energy_eV": -0.93}, "change_in_work_of_separation_eV_per_guest": {"r²SCAN": -0.27, "PBEsol": -0.19, "RPBE": -0.25}, "at_this_coverage": {"r²SCAN": {"J_m2": -0.03, "percent_of_the_clean_work": -1.1}}, "agreement": "The methods agree on the sign. In r²SCAN, PBEsol and RPBE it lowers the work of separation of the boundary. They span 0.08 eV, or 30% of the largest."}, "with_the_guest_left_where_that_cut_finds_it": {"form": "in place of Al, 0.8 Å beneath the outermost plane of a face that ends in Al, though open to the vacuum", "r²SCAN": {"site_without_the_guest": {"neighbours": "4 Al at a mean 2.78 Å and 3 Sc at a mean 2.94 Å"}, "guest_to_neighbours_A": {"Al": [2.48, 2.64, 2.75, 2.92], "Sc": [2.64, 2.91, 2.93]}, "largest_move_of_the_host_A": 0.17, "guest_Bader_charge_e": -2.0, "change_in_work_function_eV": -0.02, "segregation_energy_eV": -0.81}, "change_in_work_of_separation_eV_per_guest": {"r²SCAN": -0.15, "PBEsol": -0.1, "RPBE": -0.15}, "at_this_coverage": {"r²SCAN": {"J_m2": -0.01, "percent_of_the_clean_work": -0.6}}, "agreement": "The methods agree on the sign. In r²SCAN, PBEsol and RPBE it lowers the work of this parting, which isn't the easiest. They span 0.05 eV, or 33% of the largest."}, "notes_on_the_results": {"doubts": ["In r²SCAN, on the faces, the cell without the guest is magnetic, which may be an artefact."]}}, "structure": {"about": "The lowest form at the boundary, relaxed in r²SCAN, in Å, from the guest outwards. The boundary is normal to z.", "cell": [[11.559, 7.078, 0.0], [-11.559, 7.078, 0.0], [0.0, 0.0, 25.61]], "atoms": "Si 0.00 0.00 0.00; Sc -1.37 -0.10 -2.32; Al 0.08 -2.32 1.38; Al 1.49 -0.06 -2.26; Sc 1.45 0.07 2.30; Al -1.43 0.10 2.31; Al -0.06 -2.43 -1.30; Sc 1.46 2.37 -0.34; Sc -1.46 2.42 0.45; Al -2.93 0.04 -0.05; Al 3.00 -0.04 -0.01; Al 0.01 2.30 -2.91; Al 0.04 2.46 3.01; Al -2.90 -2.27 1.44; Al 2.87 -2.36 1.40; Al -2.87 -2.50 -1.31; Al 3.04 -2.45 -1.31; Al -2.87 2.26 -2.75; Al 2.98 2.29 -2.87; Al 0.05 -0.15 -4.73; Sc -1.40 -2.28 3.93; Al 1.48 -2.29 3.91; Al -1.42 -2.51 -3.82; Sc 1.48 -2.49 -3.81; Al 0.04 0.06 4.79; Al -0.08 4.61 -1.32; Al 2.90 2.45 2.99; Sc -1.47 -4.60 0.43; Al -2.86 2.48 3.05; Sc 1.48 -4.64 -0.29; Al -4.29 -0.16 -2.33; Sc -4.30 0.12 2.36; Al 0.09 4.71 1.40; Al 4.38 0.11 2.33; Sc 4.37 -0.13 -2.38; Al -4.29 2.55 0.44; Sc 4.43 2.46 0.43; Al 0.06 -4.62 2.98; Al -2.83 -0.17 -4.73; Al -2.87 4.58 -1.31; Al -0.01 -4.78 -2.85; Al 2.91 -0.15 -4.74; Al -2.86 0.07 4.80; Al 2.91 0.06 4.78; Al 3.03 4.62 -1.31; Al -5.69 0.06 -0.07; Al 2.86 4.72 1.39; Al -2.88 4.80 1.43; Al 5.88 0.06 -0.07; Sc -1.41 2.21 -5.48; Al 1.48 2.22 -5.49; Al -1.42 4.55 -3.85; Sc 1.49 4.59 -3.83; Al -2.85 -4.60 3.04; Al 2.90 -4.62 2.98; Al -1.40 2.43 5.56; Al -2.87 -4.82 -2.73; Sc 1.48 2.42 5.56; Al -4.30 -2.28 3.93; Sc 4.36 -2.29 3.93; Al -5.71 -2.27 1.43; Al 2.98 -4.78 -2.85; Sc -4.30 -2.53 -3.89; Al 4.39 -2.52 -3.84; Al 1.47 4.77 3.93; Sc -1.41 4.80 3.93; Al -5.73 -2.50 -1.31; Al 5.86 -2.27 1.44; Al 5.84 -2.49 -1.31; Al -5.71 2.26 -2.73; Al 0.04 -2.51 -6.35; Al 0.04 -2.28 6.44; Al 5.84 2.26 -2.75; Al -5.74 2.48 3.05; Al 5.81 2.48 3.04; Al 0.00 7.05 -0.01; Al -4.29 2.19 -5.47; Sc 4.38 2.21 -5.47; Al -1.40 -0.15 -7.23; Al -1.40 -4.65 5.56; Sc 1.48 -4.65 5.55; Al -2.85 -2.27 6.43; Sc 1.48 -0.14 -7.25; Al -2.84 -2.52 -6.36; Al 2.91 -2.28 6.44; Al 2.92 -2.51 -6.35; Sc -1.41 -4.86 -5.45; Al -5.74 -0.18 -4.75; Sc -4.30 2.44 5.58; Al 1.48 -4.86 -5.47; Al 1.48 0.06 7.32; Al 4.36 2.43 5.56; Sc -1.42 0.07 7.34; Al -5.75 0.07 4.80; Al 5.81 -0.18 -4.75; Al 5.81 0.07 4.80; Sc -7.12 2.46 0.44; Al -7.18 0.11 2.32; Sc -7.19 -0.13 -2.38; Al 7.26 -0.16 -2.33; Sc 7.26 0.12 2.35; Al 7.26 2.56 0.44; Al 0.04 4.57 -6.36; Al 0.04 4.80 6.45; Al 0.04 2.22 -8.01; Al -2.85 4.56 -6.37; Al 2.92 4.57 -6.36; Al 0.05 6.92 -4.75; Sc -4.29 -0.16 -7.22; Al 0.05 2.44 8.06; Al 4.36 -0.14 -7.24; Al 0.03 -7.02 4.80; Al -4.30 0.09 7.33; Sc -7.20 -2.29 3.93; Al -7.17 -2.53 -3.84; Al -2.85 4.81 6.44; Sc 4.37 0.07 7.34; Al 2.92 4.79 6.44; Al 7.26 -2.28 3.93; Al -8.59 -0.02 -0.01; Sc 7.26 -2.53 -3.89; Al 8.65 0.06 -0.07; Al -2.85 2.21 -8.00; Al 2.93 2.22 -8.01; Al -2.85 2.46 8.05; Al 2.91 2.44 8.06; Al -5.75 -2.27 6.43; Al -5.75 -2.52 -6.36; Al 5.80 -2.27 6.44; Al 5.81 -2.53 -6.36; Sc -7.18 2.21 -5.46; Al 0.05 -4.64 8.05; Sc -1.40 -2.51 -8.86; Al 1.48 -2.49 -8.87; Al -1.42 -2.27 8.96; Al 7.26 2.19 -5.47; Al 0.04 -4.85 -8.00; Sc 1.48 -2.30 8.98; Al -7.20 2.43 5.56; Sc 7.26 2.44 5.57; Al -2.85 -4.61 8.05; Al 2.91 -4.64 8.05; Al -2.85 -4.86 -8.00; Al 2.93 -4.85 -8.00; Al 0.06 -0.18 -9.82; Al -8.64 -0.15 -4.75; Al -8.64 0.06 4.80; Al 8.71 -0.18 -4.75; Al 8.70 0.07 4.80; Al -0.02 -0.01 9.95; Sc -1.40 4.57 -8.87; Al -5.74 2.21 -8.00; Al 1.48 4.59 -8.88; Al 5.82 2.21 -8.00; Sc -4.30 -2.26 8.91; Al -2.85 -0.19 -9.75; Al -4.30 -2.51 -8.87; Al -5.75 2.46 8.05; Sc 4.36 -2.51 -8.87; Al -7.19 -0.14 -7.24; Al 5.81 2.46 8.05; Al 4.38 -2.27 8.96; Al 2.90 -0.18 -9.82; Sc 7.26 -0.16 -7.23; Al -1.43 4.81 8.96; Sc -7.19 0.07 7.34; Sc 1.48 4.78 8.98; Al 7.26 0.09 7.33; Al -10.08 -0.06 -2.28; Sc -10.08 0.06 2.35; Al 2.97 -0.01 9.95; Al 10.14 0.11 2.32; Sc 10.16 -0.13 -2.38; Al -2.88 0.02 10.06; Sc 1.48 2.22 -10.45; Sc -1.40 2.41 10.43; Al -1.42 2.18 -10.48; Al 1.48 2.34 10.52; Al -5.74 -0.20 -9.75; Al 5.82 -0.20 -9.76; Sc -4.30 2.17 -10.45; Sc -1.40 -4.67 10.43; Sc 4.36 2.41 10.43; Al 4.38 2.18 -10.48; Al -5.72 0.02 10.06; Al -4.30 2.44 10.47; Sc 1.48 -4.86 -10.45; Al 5.84 0.02 10.06; Al 1.48 -4.74 10.52; Al -1.42 -4.90 -10.48; Al 0.09 -2.45 -11.40; Sc -7.19 -2.51 -8.87; Al -7.18 -2.27 8.96; Sc 7.26 -2.26 8.91; Al -0.08 -2.35 11.49; Al 7.26 -2.51 -8.87; Al -2.89 -2.53 -11.37; Al 0.06 6.90 -9.82; Al 2.87 -2.45 -11.40; Al -2.87 -2.30 11.49; Al 3.04 -2.35 11.49; Al -0.02 7.07 9.95; Al 0.09 4.63 -11.40; Sc -10.08 -0.14 -7.25; Al -0.08 4.73 11.49; Sc -1.48 -0.18 -12.37; Al -10.08 0.07 7.32; Al 10.16 -0.14 -7.24; Sc 10.14 0.08 7.34; Al -2.89 4.55 -11.37; Sc 1.48 -0.15 12.51; Al 2.87 4.63 -11.40; Al -2.87 4.78 11.49; Al 3.04 4.73 11.49; Al -7.18 2.18 -10.48; Sc -7.20 2.41 10.43; Sc 7.26 2.17 -10.45; Al -5.71 -2.53 -11.37; Al 7.26 2.44 10.47; Al -0.01 2.30 12.80; Al 5.85 -2.53 -11.37; Al -5.73 -2.30 11.49; Al 8.70 -0.19 -9.75; Al -8.65 -0.17 -9.82; Al 5.83 -2.30 11.49; Al -4.30 -0.28 -12.36; Sc 4.44 -0.18 -12.37; Al -8.59 -0.01 9.95; Al -2.91 2.22 12.74; Al 8.68 0.02 10.06; Al 2.96 2.30 12.80; Al -0.01 -4.77 12.80; Al -2.91 -4.86 12.74; Al 2.96 -4.77 12.80; Al -5.69 2.22 12.74; Al 5.87 2.22 12.74; Sc -7.12 -0.18 -12.37; Al 7.26 -0.28 -12.36; Sc 10.08 -0.18 -12.37; Sc -10.08 -0.15 12.51"}, "run_times": ["relaxations with the learned potential PET-MAD, which propose the guest's sites, 3 runs (108 to 240 atoms): 61 to 1,187 s each on 16 vCPUs (AMD EPYC).", "r²SCAN relaxation, 11 runs (108 to 240 atoms): 29 to 261 s each on 8 vCPUs (AMD EPYC, Intel Xeon).", "r²SCAN single point, with a search for lower electronic states, in the DFT code, 2 runs (108 atoms): 216 to 222 s each on 8 vCPUs (AMD EPYC).", "PBEsol stresses of the perfect crystal, for its lattice, in the DFT code (4 atoms): 5 s on 16 vCPUs (AMD EPYC).", "PBEsol single point, with a search for lower electronic states, in the DFT code, 2 runs (108 atoms): 82 to 84 s each on 8 vCPUs (AMD EPYC).", "RPBE stresses of the perfect crystal, for its lattice, in the DFT code (4 atoms): 5 s on 16 vCPUs (AMD EPYC).", "RPBE single point, with a search for lower electronic states, in the DFT code, 2 runs (108 atoms): 65 to 97 s each on 8 vCPUs (AMD EPYC).", "r²SCAN single point, with a search for lower electronic states, in the DFT code (240 atoms): 43 s on one H100.", "r²SCAN single point, with a search for lower electronic states, in the DFT code, 10 runs (240 atoms): 36 to 100 s each on one H200.", "PBEsol single point, with a search for lower electronic states, in the DFT code, 3 runs (240 atoms): 21 to 32 s each on one H200.", "PBEsol single point, with a search for lower electronic states, in the DFT code, 2 runs (240 atoms): 26 to 31 s each on one H100.", "RPBE single point, with a search for lower electronic states, in the DFT code, 4 runs (240 atoms): 28 to 36 s each on one H200.", "RPBE single point, with a search for lower electronic states, in the DFT code (240 atoms): 26 s on one H100.", "r²SCAN relaxation, in which at least one calculation stopped for want of memory, 9 runs: 361 to 1,185 s each on 8 vCPUs (AMD EPYC).", "r²SCAN relaxation, 9 runs (240 atoms): 19 to 53 s each on one H200."]}